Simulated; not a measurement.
{"formula": "NaSmP2S6", "space_group": "P2_1/c", "property": "the gap in a hybrid that is tuned to an exact condition in this crystal", "method": {"name": "an optimally tuned hybrid, starting from the crystal as relaxed in r²SCAN", "program": "Our DFT code; Quantum ESPRESSO 7.5 and the patched development version 8.0dev_s227 for the tuning; Wannier90 4.0.3", "run_in": "an optimally tuned hybrid", "in_general": "It is a PBE-based variant of Wing et al.'s hybrid (arXiv:2012.03278). Exact exchange has a share 1/ε∞ at long range. At short range it is tuned until removing an electron from a valence Wannier function costs its level's depth. Elements beyond Ni bring spin–orbit coupling. On 16 simple solids' measured cells, ours missed measured gaps by 0.13 eV on average, 0.4 at worst, allowing for omitted zero-point motion. Quantum ESPRESSO gives the energies, Wannier90 the function, pydefect the images' term and our DFT code the bands. Our own scripts find the share and the function's level and spread, and take spin–orbit coupling and off-mesh edges from a simpler hybrid.", "caveats": ["With r²SCAN's permittivity in place of a hybrid's, this version's gaps lay 0.1 eV under the published method's on average in 16 solids, and 0.3 eV under at most.", "Our PAW files hold the 4f electrons of Sm in the core, as those of a trivalent ion, so its 4f moments and levels are left out unless a method treats that shell by name."]}, "notes": ["The crystal as relaxed in r²SCAN was calculated, with no atom moved, in a hybrid based on PBE whose share of exact exchange changes smoothly with the distance between electrons, from one value to another, and is half-way at 1.3 Å. That distance, set by a range parameter of 0.2 per bohr, is held fixed. Quantum ESPRESSO and Wannier90 tuned the share, and our DFT code gave the bands.", "The share at short range was tuned on a Wannier function of the topmost isolated valence bands (12 per formula unit), the one whose mean level was highest in a first trial. Its centre is at S, and its spread is 3.49 Å².", "The 4f electrons of Sm are held in the core, so this is the gap between the other bands, and any 4f level inside it is missed. The hybrid's stated error wasn't measured on such crystals.", "Our DFT code can't include spin–orbit coupling with that core."], "values": {"band_gap_by_the_optimally_tuned_hybrid_in_eV": 4.47, "excess_of_the_least_direct_gap_over_the_band_gap_by_the_optimally_tuned_hybrid_in_eV": 0.11, "tuned_share_of_exact_exchange_at_short_range_in_%": 33.3, "spread_of_the_Wannier_function_that_it's_tuned_on_in_Å²": 3.49}, "structure": {"cell": {"a": 11.722, "b": 7.356, "c": 11.123, "beta": 111.6}, "sites": [["Na", "4e", 0.1425, 0.1114, 0.3764], ["Sm", "4e", 0.3473, 0.611, 0.5898], ["P", "4e", 0.1926, 0.6147, 0.2456], ["P", "4e", 0.3243, 0.1031, 0.7484], ["S", "4e", 0.0869, 0.5056, 0.3316], ["S", "4e", 0.1215, 0.6991, 0.0607], ["S", "4e", 0.2189, 0.2037, 0.131], ["S", "4e", 0.3049, 0.6863, 0.8523], ["S", "4e", 0.4065, 0.1866, 0.9348], ["S", "4e", 0.4492, 0.5207, 0.1868]], "relaxed_in": "r²SCAN", "starting_structure": "a measured one from the Crystallography Open Database"}, "notes_on_the_results": {"notes": ["At long range the share is 19.3%, the inverse of the electronic permittivity, which by perturbation theory in r²SCAN is 5.19, the mean of the principal values 4.82, 5.18 and 5.56.", "In exact theory, taking an electron out of the highest filled level costs just that level's depth. A solid's bands are too spread out to show whether a hybrid obeys this, so it is asked of the function. In a cell of 80 atoms, with 0.33 eV added for the hole's periodic images, taking the electron out cost 0.10 eV more than the depth at a share of 28%, and 0.03 eV less than the depth at a share of 35%. A straight line through those gives the tuned share, 33.3%. An error of a tenth in the images' term would move that by 1.8 points.", "Band gap in the tuned hybrid, without spin–orbit coupling: 4.47 eV, indirect, from a point near k = (0.3, 0.3, −0.36) to a point near k = (0.04, 0, −0.4). The least direct gap is 4.58 eV, at Γ. Here k is in the reciprocal axes of the conventional cell."]}, "run_times": {"this_calculation": ["Our DFT code, r²SCAN DFPT permittivity and Born charges with their ground state (40 atoms, 12 k-points, 96-point k-mesh for the field's response in a reduced basis): 12 min on 16 vCPUs (Intel Xeon).", "pydefect, image-charge correction: 2 s on 4 vCPUs (AMD EPYC).", "Our DFT code, PBE-based global hybrid single point with band energies (40 atoms, 9 k-points, bands at 10 k-points): 7.5 min on 32 vCPUs (Intel Xeon).", "Our DFT code, range-separated hybrid single point (40 atoms, 9 k-points): 4.3 min on 32 vCPUs (Intel Xeon)."]}}